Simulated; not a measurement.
{"formula": "LaMnC2", "space_group": "Cc", "property": "electric field gradients and quadrupole couplings", "method": {"name": "r²SCAN", "program": "dft", "known_error": "In our tests on 74 crystals, none a known magnet or with a U, 83 quadrupole couplings lay typically 10% from the measured ones, but small ones can be far off, and in four salts with nearly degenerate d orbitals Fe's Mössbauer splittings were mostly 1.6 to 3 times too large."}, "notes": ["The gradients are for atoms at rest. Vzz is the tensor's principal value of largest size. A coupling is the size of eQVzz/h, for the isotope's tabulated quadrupole moment Q (Stone, IAEA, INDC(NDS)-0833, 2021). A site's number counts its element's sites in the structure's order.", "The gradients are those of the magnetic state, whose order, uneven filling of the orbitals or slight distortion can give a site a gradient or an asymmetry that the structure's symmetry forbids. Where it makes a site's atoms differ, the largest is given. An NQR line leaves out the hyperfine field of that order, which would split it.", "The remaining notes are on the crystal's structure and ground state.", "r²SCAN can give a metal moments that are too large, or that the real one lacks, and can choose the wrong order."], "caution": "Some of these results are doubtful; see the notes after them.", "values": {"sites": {"La": {"Vzz_1e21_V_per_m2": 3.7, "asymmetry": 0.5, "isotope": "139La", "quadrupole_coupling_size_MHz": 18.4, "highest_NQR_line_MHz": 3.84}, "Mn": {"Vzz_1e21_V_per_m2": 10.5, "asymmetry": 0.25, "Vzz_axis": "at 88° to its shortest bond (to C)", "isotope": "55Mn", "quadrupole_coupling_size_MHz": 84.0, "highest_NQR_line_MHz": 24.9}, "C1": {"Vzz_1e21_V_per_m2": -1.89, "asymmetry": 0.9}, "C2": {"Vzz_1e21_V_per_m2": 2.11, "asymmetry": 0.98}}}, "structure": {"cell": {"a": 5.571, "b": 5.577, "c": 7.612, "beta": 101.42}, "sites": [["La", "4a", 0, 0.0657, 0], ["Mn", "4a", 0.0485, 0.4339, 0.701], ["C", "4a", 0.3204, 0.1868, 0.7819], ["C", "4a", 0.4682, 0.0814, 0.9329]], "relaxed_in": "r²SCAN", "starting_structure": "a calculated one from the Open Quantum Materials Database"}, "ground_state": {"method": "r²SCAN", "program": "dft", "energy_above_hull_meV_per_atom": 13, "magnetic_order": "ferromagnetic"}, "notes_on_the_results": {"notes": ["By Löwdin's projections, Mn's d orbitals hold 5.62 electrons, and dxy + dx²−y² − (dxz + dyz)/2 − dz² is −0.15, with z along the axis of Vzz. These counts move charge from anions to cations, so they compare only between sites with like neighbours, and to about 0.03 electron. A positive imbalance makes Vzz more positive, but uneven p orbitals, which aren't counted, often outweigh it.", "At La, C1 and C2, a coarser mesh of k-points may change the gradient by up to a quarter, or by 0.04 × 10²¹ V/m² where it is small.", "Where the asymmetry is near 1, Vzz's sign and axis say little.", "The remaining notes are on the crystal's structure and ground state.", "Another structure of this formula, one built by analogy with a form of LaNiC₂, in space group Amm2, lies 9 meV per atom below the crystal."]}, "run_times": {"this_property": ["r²SCAN single point with electric field gradients, 2 runs (8 atoms, spin-polarised): 1.8 min (1,792 k-points) and 1.9 min (3,528 k-points) on 16 vCPUs.", "r²SCAN single point (8 atoms, 960 k-points, spin-polarised): 43 s on 16 vCPUs (AMD EPYC).", "Together these used 70 vCPU-minutes."]}}